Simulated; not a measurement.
{"material": "amorphous Tb₂O₃ on GaN", "family": "amorphous insulators on GaN and silicon carbide", "design": {"channel": "GaN", "host": "Tb", "guest": null, "share": 0.5, "nitrogen": 0}, "what": "one periodic stack of amorphous Tb₂O₃ and GaN(0001), with two interfaces", "formula": "Ga120Tb40H18N120O69", "method": "Quenched from the melt with the learned potential PET-MAD, and partly relaxed in r²SCAN (our DFT code) with the channel's inner planes held. The barriers use this stack's line-up, HSE06 edges for the channel, and dielectric-dependent PBE0 edges for the vibrating glass. The channel is two mirrored halves, whose backs are capped with hydrogen and face each other across a gap.", "check_against_measurements": {"summary": "Barriers for holes were compared with 18 photoemission values from three groups, mostly of simple oxides on GaN. A change of insulator within one group's values was 0.63 eV off, against 1.03 eV for predicting no change, but among the metal oxides alone it was hardly better than predicting no change. Barriers for electrons failed the same check (1.6 eV off, no better than no change), and oxynitrides, the interface's own dipole and the other properties are unchecked.", "properties": {"barrier for holes": {"bar": "missed, with an error in a change of 0.63 eV, where 0.5 was allowed and predicting no change gives 1.03", "least_change_taken_as_resolved": "0.65 eV"}}, "failed": {"barrier for electrons": "an error in a change of 1.63 eV, against a bar of 0.50 and 1.60 for predicting no change"}}, "known_limit": "Against 12 measured cases on GaN and SiC, ten of this method's conduction edges were within about 0.8 eV, as often high as low. MgO's was about 3 eV too low, and that of an oxide of Al and Ti 1.5 eV too high. So a change in the barrier for electrons between insulators was no better than predicting none. Where our DFT code holds a lanthanide's 4f shell in the core, it uses pslibrary's PAW files with an added f projector. That projector was set by agreement with VASP, so a repeat in VASP isn't wholly independent.", "caveats": ["The learned potential treated Tb as Y. DFT has Tb with its 4f shell in the core, so the edges leave out any 4f levels.", "By our own rule, a cell is partly crystallised if its cations' strongest Bragg peak is over half a perfect crystal's. Glassy ones have 0.15 to 0.4 of it, and some lie between.", "The hybrid's gaps of these glasses can miss those of real films by about 2 eV either way. Silica's is 9.9 eV against a measured 8.9 (Afanas'ev and Stesmans, 2000), and MgO's barriers on GaN are 2.3 eV for holes and 0.1 for electrons, against a measured 1.2 and 2.8 (Supardan and colleagues, 2019)."], "quench_ps": 13.8, "partly_crystallised": false, "strongest_bragg_peak_of_the_cations": 0.255, "barriers_ev": {"electrons": 0.512, "holes": 1.494}, "r2scan_gap_at_one_k_point_ev": 2.4, "largest_force_left_ev_angstrom": 0.094, "structure_from_learned_potential": {"lattice_angstrom": [[9.567, 5.524, 0.0], [-9.567, 5.524, 0.0], [0.0, 0.0, 45.683]], "sites_fractional": [["Ga", 0.997, 0.5036, 0.6129], ["Ga", 0.1659, 0.8365, 0.6148], ["Ga", 0.998, 0.9996, 0.6139], ["Ga", 0.1655, 0.3375, 0.6165], ["Ga", 0.332, 0.6689, 0.6157], ["Ga", 0.3383, 0.1756, 0.6145], ["Ga", 0.4998, 0.5114, 0.6128], ["Ga", 0.6688, 0.8412, 0.6164], ["Ga", 0.4968, 0.9995, 0.6144], ["Ga", 0.6703, 0.332, 0.6097], ["Ga", 0.826, 0.6634, 0.6142], ["Ga", 0.8343, 0.1706, 0.6133], ["N", 0.1674, 0.6714, 0.6006], ["N", 0.3315, 0.0048, 0.6008], ["N", 0.1672, 0.1704, 0.6016], ["N", 0.3293, 0.5019, 0.6003], ["N", 0.4997, 0.8336, 0.601], ["N", 0.5022, 0.3417, 0.6002], ["N", 0.6674, 0.6751, 0.6], ["N", 0.8345, 0.0033, 0.6001], ["N", 0.6645, 0.1611, 0.5985], ["N", 0.8323, 0.5035, 0.5983], ["N", 0.9966, 0.8311, 0.6008], ["N", 0.0012, 0.3375, 0.6001], ["Ga", 0.1674, 0.6676, 0.5577], ["Ga", 0.3332, 0.0005, 0.5577], ["Ga", 0.1668, 0.1676, 0.5581], ["Ga", 0.332, 0.5001, 0.5577], ["Ga", 0.5003, 0.833, 0.5581], ["Ga", 0.4996, 0.3344, 0.5572], ["Ga", 0.6671, 0.6684, 0.5574], ["Ga", 0.8329, 0.9998, 0.5576], ["Ga", 0.6663, 0.1648, 0.5565], ["Ga", 0.8339, 0.5013, 0.5564], ["Ga", 0.9996, 0.8327, 0.5578], ["Ga", 0.0005, 0.3337, 0.5575], ["N", 0.0, 0.5, 0.5433], ["N", 0.1667, 0.8333, 0.5433], ["N", 0.0, 0.0, 0.5433], ["N", 0.1667, 0.3333, 0.5433], ["N", 0.3333, 0.6667, 0.5433], ["N", 0.3333, 0.1667, 0.5433], ["N", 0.5, 0.5, 0.5433], ["N", 0.6667, 0.8333, 0.5433], ["N", 0.5, 0.0, 0.5433], ["N", 0.6667, 0.3333, 0.5433], ["N", 0.8333, 0.6667, 0.5433], ["N", 0.8333, 0.1667, 0.5433], ["Ga", 0.0, 0.5, 0.5005], ["Ga", 0.1667, 0.8333, 0.5005], ["Ga", 0.0, 0.0, 0.5005], ["Ga", 0.1667, 0.3333, 0.5005], ["Ga", 0.3333, 0.6667, 0.5005], ["Ga", 0.3333, 0.1667, 0.5005], ["Ga", 0.5, 0.5, 0.5005], ["Ga", 0.6667, 0.8333, 0.5005], ["Ga", 0.5, 0.0, 0.5005], ["Ga", 0.6667, 0.3333, 0.5005], ["Ga", 0.8333, 0.6667, 0.5005], ["Ga", 0.8333, 0.1667, 0.5005], ["N", 0.1667, 0.6667, 0.4865], ["N", 0.3333, 1.0, 0.4865], ["N", 0.1667, 0.1667, 0.4865], ["N", 0.3333, 0.5, 0.4865], ["N", 0.5, 0.8333, 0.4865], ["N", 0.5, 0.3333, 0.4865], ["N", 0.6667, 0.6667, 0.4865], ["N", 0.8333, 1.0, 0.4865], ["N", 0.6667, 0.1667, 0.4865], ["N", 0.8333, 0.5, 0.4865], ["N", 0.0, 0.8333, 0.4865], ["N", 1.0, 0.3333, 0.4865], ["Ga", 0.1667, 0.6667, 0.4436], ["Ga", 0.3333, 1.0, 0.4436], ["Ga", 0.1667, 0.1667, 0.4436], ["Ga", 0.3333, 0.5, 0.4436], ["Ga", 0.5, 0.8333, 0.4436], ["Ga", 0.5, 0.3333, 0.4436], ["Ga", 0.6667, 0.6667, 0.4436], ["Ga", 0.8333, 1.0, 0.4436], ["Ga", 0.6667, 0.1667, 0.4436], ["Ga", 0.8333, 0.5, 0.4436], ["Ga", 0.0, 0.8333, 0.4436], ["Ga", 1.0, 0.3333, 0.4436], ["N", 0.0, 0.5, 0.4296], ["N", 0.1667, 0.8333, 0.4296], ["N", 0.0, 0.0, 0.4296], ["N", 0.1667, 0.3333, 0.4296], ["N", 0.3333, 0.6667, 0.4296], ["N", 0.3333, 0.1667, 0.4296], ["N", 0.5, 0.5, 0.4296], ["N", 0.6667, 0.8333, 0.4296], ["N", 0.5, 0.0, 0.4296], ["N", 0.6667, 0.3333, 0.4296], ["N", 0.8333, 0.6667, 0.4296], ["N", 0.8333, 0.1667, 0.4296], ["Ga", 0.0, 0.5, 0.3868], ["Ga", 0.1667, 0.8333, 0.3868], ["Ga", 0.0, 0.0, 0.3868], ["Ga", 0.1667, 0.3333, 0.3868], ["Ga", 0.3333, 0.6667, 0.3868], ["Ga", 0.3333, 0.1667, 0.3868], ["Ga", 0.5, 0.5, 0.3868], ["Ga", 0.6667, 0.8333, 0.3868], ["Ga", 0.5, 0.0, 0.3868], ["Ga", 0.6667, 0.3333, 0.3868], ["Ga", 0.8333, 0.6667, 0.3868], ["Ga", 0.8333, 0.1667, 0.3868], ["N", 0.1667, 0.6667, 0.3728], ["N", 0.3333, 1.0, 0.3728], ["N", 0.1667, 0.1667, 0.3728], ["N", 0.3333, 0.5, 0.3728], ["N", 0.5, 0.8333, 0.3728], ["N", 0.5, 0.3333, 0.3728], ["N", 0.6667, 0.6667, 0.3728], ["N", 0.8333, 1.0, 0.3728], ["N", 0.6667, 0.1667, 0.3728], ["N", 0.8333, 0.5, 0.3728], ["N", 0.0, 0.8333, 0.3728], ["N", 1.0, 0.3333, 0.3728], ["H", 0.3333, 1.0, 0.3504], ["H", 0.1667, 0.1667, 0.3504], ["H", 0.3333, 0.5, 0.3504], ["H", 0.5, 0.8333, 0.3504], ["H", 0.6667, 0.6667, 0.3504], ["H", 0.6667, 0.1667, 0.3504], ["H", 0.8333, 0.5, 0.3504], ["H", 0.0, 0.8333, 0.3504], ["H", 1.0, 0.3333, 0.3504], ["Ga", 0.006, 0.4965, 0.0006], ["Ga", 0.1579, 0.8245, 0.9997], ["Ga", 0.0035, 0.9993, 0.0004], ["Ga", 0.171, 0.3316, 0.9982], ["Ga", 0.3348, 0.6697, 0.9981], ["Ga", 0.3402, 0.1667, 0.0007], ["Ga", 0.5028, 0.4997, 0.9997], ["Ga", 0.6683, 0.8343, 0.9995], ["Ga", 0.5011, 0.9994, 0.9996], ["Ga", 0.6748, 0.3343, 0.999], ["Ga", 0.8332, 0.6668, 0.0034], ["Ga", 0.8372, 0.1665, 0.9987], ["N", 0.1689, 0.6645, 0.0144], ["N", 0.3304, 0.994, 0.0133], ["N", 0.1721, 0.1678, 0.0138], ["N", 0.3351, 0.5011, 0.0125], ["N", 0.5013, 0.8333, 0.0135], ["N", 0.5075, 0.3355, 0.0139], ["N", 0.6646, 0.6666, 0.0148], ["N", 0.8359, 0.0008, 0.0137], ["N", 0.6698, 0.1655, 0.0134], ["N", 0.8388, 0.4991, 0.0144], ["N", 0.0004, 0.8339, 0.0154], ["N", 0.0039, 0.329, 0.0137], ["Ga", 0.1674, 0.6665, 0.0567], ["Ga", 0.3327, 0.9987, 0.0563], ["Ga", 0.1674, 0.1673, 0.0565], ["Ga", 0.3333, 0.5003, 0.0559], ["Ga", 0.5, 0.833, 0.0563], ["Ga", 0.5015, 0.334, 0.0566], ["Ga", 0.6656, 0.6668, 0.0571], ["Ga", 0.8335, 0.0003, 0.0564], ["Ga", 0.6673, 0.1666, 0.0563], ["Ga", 0.8339, 0.4991, 0.0569], ["Ga", 0.0008, 0.8341, 0.0575], ["Ga", 0.0006, 0.3323, 0.0565], ["N", 0.0, 0.5, 0.0709], ["N", 0.1667, 0.8333, 0.0709], ["N", 0.0, 0.0, 0.0709], ["N", 0.1667, 0.3333, 0.0709], ["N", 0.3333, 0.6667, 0.0709], ["N", 0.3333, 0.1667, 0.0709], ["N", 0.5, 0.5, 0.0709], ["N", 0.6667, 0.8333, 0.0709], ["N", 0.5, 0.0, 0.0709], ["N", 0.6667, 0.3333, 0.0709], ["N", 0.8333, 0.6667, 0.0709], ["N", 0.8333, 0.1667, 0.0709], ["Ga", 0.0, 0.5, 0.1137], ["Ga", 0.1667, 0.8333, 0.1137], ["Ga", 0.0, 0.0, 0.1137], ["Ga", 0.1667, 0.3333, 0.1137], ["Ga", 0.3333, 0.6667, 0.1137], ["Ga", 0.3333, 0.1667, 0.1137], ["Ga", 0.5, 0.5, 0.1137], ["Ga", 0.6667, 0.8333, 0.1137], ["Ga", 0.5, 0.0, 0.1137], ["Ga", 0.6667, 0.3333, 0.1137], ["Ga", 0.8333, 0.6667, 0.1137], ["Ga", 0.8333, 0.1667, 0.1137], ["N", 0.1667, 0.6667, 0.1277], ["N", 0.3333, 1.0, 0.1277], ["N", 0.1667, 0.1667, 0.1277], ["N", 0.3333, 0.5, 0.1277], ["N", 0.5, 0.8333, 0.1277], ["N", 0.5, 0.3333, 0.1277], ["N", 0.6667, 0.6667, 0.1277], ["N", 0.8333, 1.0, 0.1277], ["N", 0.6667, 0.1667, 0.1277], ["N", 0.8333, 0.5, 0.1277], ["N", 0.0, 0.8333, 0.1277], ["N", 1.0, 0.3333, 0.1277], ["Ga", 0.1667, 0.6667, 0.1706], ["Ga", 0.3333, 1.0, 0.1706], ["Ga", 0.1667, 0.1667, 0.1706], ["Ga", 0.3333, 0.5, 0.1706], ["Ga", 0.5, 0.8333, 0.1706], ["Ga", 0.5, 0.3333, 0.1706], ["Ga", 0.6667, 0.6667, 0.1706], ["Ga", 0.8333, 1.0, 0.1706], ["Ga", 0.6667, 0.1667, 0.1706], ["Ga", 0.8333, 0.5, 0.1706], ["Ga", 0.0, 0.8333, 0.1706], ["Ga", 1.0, 0.3333, 0.1706], ["N", 0.0, 0.5, 0.1846], ["N", 0.1667, 0.8333, 0.1846], ["N", 0.0, 0.0, 0.1846], ["N", 0.1667, 0.3333, 0.1846], ["N", 0.3333, 0.6667, 0.1846], ["N", 0.3333, 0.1667, 0.1846], ["N", 0.5, 0.5, 0.1846], ["N", 0.6667, 0.8333, 0.1846], ["N", 0.5, 0.0, 0.1846], ["N", 0.6667, 0.3333, 0.1846], ["N", 0.8333, 0.6667, 0.1846], ["N", 0.8333, 0.1667, 0.1846], ["Ga", 0.0, 0.5, 0.2274], ["Ga", 0.1667, 0.8333, 0.2274], ["Ga", 0.0, 0.0, 0.2274], ["Ga", 0.1667, 0.3333, 0.2274], ["Ga", 0.3333, 0.6667, 0.2274], ["Ga", 0.3333, 0.1667, 0.2274], ["Ga", 0.5, 0.5, 0.2274], ["Ga", 0.6667, 0.8333, 0.2274], ["Ga", 0.5, 0.0, 0.2274], ["Ga", 0.6667, 0.3333, 0.2274], ["Ga", 0.8333, 0.6667, 0.2274], ["Ga", 0.8333, 0.1667, 0.2274], ["N", 0.1667, 0.6667, 0.2414], ["N", 0.3333, 1.0, 0.2414], ["N", 0.1667, 0.1667, 0.2414], ["N", 0.3333, 0.5, 0.2414], ["N", 0.5, 0.8333, 0.2414], ["N", 0.5, 0.3333, 0.2414], ["N", 0.6667, 0.6667, 0.2414], ["N", 0.8333, 1.0, 0.2414], ["N", 0.6667, 0.1667, 0.2414], ["N", 0.8333, 0.5, 0.2414], ["N", 0.0, 0.8333, 0.2414], ["N", 1.0, 0.3333, 0.2414], ["H", 0.3333, 1.0, 0.2638], ["H", 0.1667, 0.1667, 0.2638], ["H", 0.3333, 0.5, 0.2638], ["H", 0.5, 0.8333, 0.2638], ["H", 0.6667, 0.6667, 0.2638], ["H", 0.6667, 0.1667, 0.2638], ["H", 0.8333, 0.5, 0.2638], ["H", 0.0, 0.8333, 0.2638], ["H", 1.0, 0.3333, 0.2638], ["O", 0.2186, 0.9775, 0.9084], ["O", 0.5367, 0.1905, 0.899], ["Tb", 0.3338, 0.8268, 0.6853], ["O", 0.6564, 0.9794, 0.8366], ["Tb", 0.5607, 0.8551, 0.7422], ["O", 0.4299, 0.0978, 0.82], ["O", 0.4978, 0.0027, 0.9591], ["O", 0.8402, 0.1983, 0.7088], ["O", 0.977, 0.5074, 0.6525], ["O", 0.8491, 0.3225, 0.898], ["O", 0.3636, 0.1808, 0.9609], ["Tb", 0.374, 0.0336, 0.7495], ["O", 0.5799, 0.2587, 0.7626], ["O", 0.8394, 0.8346, 0.9031], ["Tb", 0.7856, 0.9949, 0.7976], ["Tb", 0.8528, 0.4821, 0.8671], ["O", 0.6942, 0.8621, 0.6569], ["Tb", 0.1925, 0.1408, 0.9335], ["O", 0.9346, 0.1846, 0.7723], ["Tb", 0.6635, 0.4766, 0.7409], ["O", 0.0562, 0.0817, 0.714], ["O", 0.0124, 0.481, 0.9603], ["Tb", 0.4296, 0.5704, 0.8069], ["O", 0.17, 0.3991, 0.7197], ["O", 0.034, 0.5198, 0.8405], ["O", 0.5054, 0.5336, 0.6536], ["Tb", 0.6515, 0.1522, 0.6798], ["O", 0.3858, 0.6925, 0.7173], ["O", 0.5041, 0.9996, 0.7156], ["Tb", 0.3429, 0.5235, 0.9315], ["O", 0.1929, 0.0652, 0.7681], ["Tb", 0.1802, 0.2711, 0.8655], ["Tb", 0.8092, 0.1634, 0.8624], ["Tb", 0.9989, 0.3763, 0.8063], ["O", 0.6177, 0.6857, 0.843], ["O", 0.823, 0.6618, 0.9639], ["Tb", 0.9797, 0.892, 0.7409], ["Tb", 0.7724, 0.2399, 0.7498], ["O", 0.1873, 0.4771, 0.8957], ["Tb", 0.2084, 0.6655, 0.8655], ["O", 0.85, 0.6818, 0.7182], ["Tb", 0.3132, 0.8583, 0.9358], ["O", 0.9593, 0.7834, 0.8377], ["O", 0.7049, 0.0146, 0.8994], ["Tb", 0.765, 0.6826, 0.8138], ["O", 0.016, 0.0092, 0.9605], ["O", 0.0264, 0.6656, 0.8938], ["O", 0.8422, 0.179, 0.6538], ["Tb", 0.0213, 0.8613, 0.8817], ["O", 0.1658, 0.3522, 0.6573], ["O", 0.6924, 0.3333, 0.9584], ["O", 0.3298, 0.8318, 0.7683], ["Tb", 0.4449, 0.8989, 0.8108], ["Tb", 0.3664, 0.0436, 0.8709], ["Tb", 0.6863, 0.6776, 0.9336], ["O", 0.3582, 0.2014, 0.6562], ["O", 0.7533, 0.8759, 0.7192], ["Tb", 0.8516, 0.9974, 0.9322], ["O", 0.5059, 0.5022, 0.9583], ["O", 0.3338, 0.6831, 0.9574], ["O", 0.8452, 0.1699, 0.957], ["Tb", 0.529, 0.3363, 0.9325], ["O", 0.6913, 0.4833, 0.8411], ["O", 0.6827, 0.8411, 0.9594], ["Tb", 0.9819, 0.6684, 0.6804], ["O", 0.7761, 0.2907, 0.8285], ["Tb", 0.1799, 0.5845, 0.7465], ["O", 0.999, 0.9913, 0.6545], ["Tb", 0.1427, 0.955, 0.8146], ["O", 0.3686, 0.3993, 0.8388], ["O", 0.4806, 0.9871, 0.6546], ["O", 0.639, 0.0379, 0.7733], ["Tb", 0.9361, 0.5972, 0.9385], ["Tb", 0.8697, 0.0355, 0.684], ["Tb", 0.1816, 0.0414, 0.6789], ["O", 0.1758, 0.0694, 0.8548], ["O", 0.1227, 0.7831, 0.9602], ["Tb", 0.6882, 0.7028, 0.6854], ["O", 0.1998, 0.9183, 0.7152], ["Tb", 0.6624, 0.1482, 0.9302], ["O", 0.3284, 0.6665, 0.6561], ["Tb", 0.5663, 0.8198, 0.8728], ["O", 0.2183, 0.4522, 0.7816], ["O", 0.0312, 0.1634, 0.9043], ["Tb", 0.5952, 0.3057, 0.8096], ["Tb", 0.5545, 0.3785, 0.6715], ["O", 0.903, 0.8784, 0.7856], ["O", 0.9891, 0.2036, 0.8361], ["O", 0.3883, 0.8529, 0.8905], ["Tb", 0.0107, 0.3778, 0.6823], ["O", 0.7078, 0.5147, 0.9057], ["O", 0.5178, 0.6419, 0.9016], ["Tb", 0.3413, 0.5167, 0.6858], ["O", 0.1818, 0.3322, 0.9569], ["O", 0.1007, 0.5983, 0.7046], ["Tb", 0.5401, 0.4961, 0.8708], ["O", 0.9455, 0.4492, 0.7648], ["O", 0.6684, 0.3062, 0.6488], ["Tb", 0.1333, 0.2436, 0.7528], ["O", 0.1623, 0.8434, 0.6565], ["O", 0.5307, 0.5054, 0.7097], ["O", 0.5835, 0.7773, 0.7854], ["O", 0.3553, 0.3303, 0.9029], ["O", 0.6081, 0.511, 0.7854], ["O", 0.7972, 0.6371, 0.655], ["Tb", 0.0176, 0.341, 0.9278], ["O", 0.2448, 0.8558, 0.8391], ["O", 0.6671, 0.333, 0.7074], ["O", 0.3838, 0.7033, 0.836]]}, "structure_after_r2scan": {"lattice_angstrom": [[9.567, 5.524, 0.0], [-9.567, 5.524, 0.0], [0.0, 0.0, 45.683]], "sites_fractional": [["Ga", 0.9971, 0.5032, 0.6129], ["Ga", 0.1659, 0.8358, 0.6148], ["Ga", 0.9977, 0.9977, 0.614], ["Ga", 0.1644, 0.3359, 0.6164], ["Ga", 0.3315, 0.6679, 0.6158], ["Ga", 0.3381, 0.1746, 0.6145], ["Ga", 0.4992, 0.5114, 0.6127], ["Ga", 0.6685, 0.8405, 0.6164], ["Ga", 0.4957, 0.9977, 0.6145], ["Ga", 0.6705, 0.3307, 0.6097], ["Ga", 0.8251, 0.6615, 0.6142], ["Ga", 0.8341, 0.1698, 0.6134], ["N", 0.1675, 0.671, 0.6006], ["N", 0.3314, 0.0043, 0.6007], ["N", 0.1668, 0.169, 0.6017], ["N", 0.3285, 0.5008, 0.6004], ["N", 0.4993, 0.8325, 0.601], ["N", 0.5025, 0.3414, 0.6004], ["N", 0.6673, 0.6747, 0.6], ["N", 0.8349, 0.0027, 0.6003], ["N", 0.6638, 0.1595, 0.5986], ["N", 0.832, 0.5023, 0.5982], ["N", 0.9961, 0.8296, 0.6009], ["N", 0.0008, 0.337, 0.6001], ["Ga", 0.1675, 0.6676, 0.5578], ["Ga", 0.3332, 0.0005, 0.5577], ["Ga", 0.1666, 0.1675, 0.5582], ["Ga", 0.3318, 0.5001, 0.5577], ["Ga", 0.5003, 0.8329, 0.5581], ["Ga", 0.4997, 0.3345, 0.5573], ["Ga", 0.6674, 0.6686, 0.5574], ["Ga", 0.833, 0.9998, 0.5576], ["Ga", 0.6662, 0.1644, 0.5566], ["Ga", 0.834, 0.5013, 0.5564], ["Ga", 0.9995, 0.8325, 0.5578], ["Ga", 0.0006, 0.3338, 0.5576], ["N", 0.0, 0.5, 0.5433], ["N", 0.1667, 0.8333, 0.5433], ["N", 0.0, 0.0, 0.5433], ["N", 0.1667, 0.3333, 0.5433], ["N", 0.3333, 0.6667, 0.5433], ["N", 0.3333, 0.1667, 0.5433], ["N", 0.5, 0.5, 0.5433], ["N", 0.6667, 0.8333, 0.5433], ["N", 0.5, 0.0, 0.5433], ["N", 0.6667, 0.3333, 0.5433], ["N", 0.8333, 0.6667, 0.5433], ["N", 0.8333, 0.1667, 0.5433], ["Ga", 0.0, 0.5, 0.5005], ["Ga", 0.1667, 0.8333, 0.5005], ["Ga", 0.0, 0.0, 0.5005], ["Ga", 0.1667, 0.3333, 0.5005], ["Ga", 0.3333, 0.6667, 0.5005], ["Ga", 0.3333, 0.1667, 0.5005], ["Ga", 0.5, 0.5, 0.5005], ["Ga", 0.6667, 0.8333, 0.5005], ["Ga", 0.5, 0.0, 0.5005], ["Ga", 0.6667, 0.3333, 0.5005], ["Ga", 0.8333, 0.6667, 0.5005], ["Ga", 0.8333, 0.1667, 0.5005], ["N", 0.1667, 0.6667, 0.4865], ["N", 0.3333, 1.0, 0.4865], ["N", 0.1667, 0.1667, 0.4865], ["N", 0.3333, 0.5, 0.4865], ["N", 0.5, 0.8333, 0.4865], ["N", 0.5, 0.3333, 0.4865], ["N", 0.6667, 0.6667, 0.4865], ["N", 0.8333, 1.0, 0.4865], ["N", 0.6667, 0.1667, 0.4865], ["N", 0.8333, 0.5, 0.4865], ["N", 0.0, 0.8333, 0.4865], ["N", 1.0, 0.3333, 0.4865], ["Ga", 0.1667, 0.6667, 0.4436], ["Ga", 0.3333, 1.0, 0.4436], ["Ga", 0.1667, 0.1667, 0.4436], ["Ga", 0.3333, 0.5, 0.4436], ["Ga", 0.5, 0.8333, 0.4436], ["Ga", 0.5, 0.3333, 0.4436], ["Ga", 0.6667, 0.6667, 0.4436], ["Ga", 0.8333, 1.0, 0.4436], ["Ga", 0.6667, 0.1667, 0.4436], ["Ga", 0.8333, 0.5, 0.4436], ["Ga", 0.0, 0.8333, 0.4436], ["Ga", 1.0, 0.3333, 0.4436], ["N", 0.0, 0.5, 0.4296], ["N", 0.1667, 0.8333, 0.4296], ["N", 0.0, 0.0, 0.4296], ["N", 0.1667, 0.3333, 0.4296], ["N", 0.3333, 0.6667, 0.4296], ["N", 0.3333, 0.1667, 0.4296], ["N", 0.5, 0.5, 0.4296], ["N", 0.6667, 0.8333, 0.4296], ["N", 0.5, 0.0, 0.4296], ["N", 0.6667, 0.3333, 0.4296], ["N", 0.8333, 0.6667, 0.4296], ["N", 0.8333, 0.1667, 0.4296], ["Ga", 0.0, 0.5, 0.3868], ["Ga", 0.1667, 0.8333, 0.3868], ["Ga", 0.0, 0.0, 0.3868], ["Ga", 0.1667, 0.3333, 0.3868], ["Ga", 0.3333, 0.6667, 0.3868], ["Ga", 0.3333, 0.1667, 0.3868], ["Ga", 0.5, 0.5, 0.3868], ["Ga", 0.6667, 0.8333, 0.3868], ["Ga", 0.5, 0.0, 0.3868], ["Ga", 0.6667, 0.3333, 0.3868], ["Ga", 0.8333, 0.6667, 0.3868], ["Ga", 0.8333, 0.1667, 0.3868], ["N", 0.1667, 0.6667, 0.3728], ["N", 0.3333, 1.0, 0.3728], ["N", 0.1667, 0.1667, 0.3728], ["N", 0.3333, 0.5, 0.3728], ["N", 0.5, 0.8333, 0.3728], ["N", 0.5, 0.3333, 0.3728], ["N", 0.6667, 0.6667, 0.3728], ["N", 0.8333, 1.0, 0.3728], ["N", 0.6667, 0.1667, 0.3728], ["N", 0.8333, 0.5, 0.3728], ["N", 0.0, 0.8333, 0.3728], ["N", 1.0, 0.3333, 0.3728], ["H", 0.3333, 1.0, 0.3504], ["H", 0.1667, 0.1667, 0.3504], ["H", 0.3333, 0.5, 0.3504], ["H", 0.5, 0.8333, 0.3504], ["H", 0.6667, 0.6667, 0.3504], ["H", 0.6667, 0.1667, 0.3504], ["H", 0.8333, 0.5, 0.3504], ["H", 0.0, 0.8333, 0.3504], ["H", 1.0, 0.3333, 0.3504], ["Ga", 0.0066, 0.4962, 0.0007], ["Ga", 0.1551, 0.8221, 0.9999], ["Ga", 0.0019, 0.9981, 0.0008], ["Ga", 0.169, 0.3297, 0.9985], ["Ga", 0.334, 0.6687, 0.9987], ["Ga", 0.3389, 0.1649, 0.0009], ["Ga", 0.5013, 0.4983, 1.0], ["Ga", 0.667, 0.8335, 0.9999], ["Ga", 0.499, 0.9979, 1.0], ["Ga", 0.6746, 0.3347, 0.999], ["Ga", 0.8326, 0.6665, 0.0033], ["Ga", 0.8357, 0.1655, 0.9989], ["N", 0.1685, 0.6637, 0.0147], ["N", 0.3285, 0.9922, 0.0135], ["N", 0.1713, 0.1665, 0.0138], ["N", 0.3338, 0.4996, 0.0126], ["N", 0.5005, 0.8327, 0.0138], ["N", 0.5068, 0.3343, 0.0137], ["N", 0.6636, 0.6655, 0.0148], ["N", 0.8349, 0.0002, 0.0138], ["N", 0.6684, 0.1651, 0.0132], ["N", 0.839, 0.4991, 0.0142], ["N", 0.9988, 0.8329, 0.0155], ["N", 0.0027, 0.3278, 0.0138], ["Ga", 0.1673, 0.6665, 0.0569], ["Ga", 0.3323, 0.9984, 0.0564], ["Ga", 0.1673, 0.1672, 0.0566], ["Ga", 0.3331, 0.5001, 0.056], ["Ga", 0.4998, 0.833, 0.0565], ["Ga", 0.5015, 0.334, 0.0566], ["Ga", 0.6656, 0.6667, 0.0571], ["Ga", 0.8334, 0.0003, 0.0565], ["Ga", 0.6671, 0.1666, 0.0563], ["Ga", 0.8341, 0.4992, 0.0569], ["Ga", 0.0006, 0.8339, 0.0575], ["Ga", 0.0004, 0.3322, 0.0566], ["N", 0.0, 0.5, 0.0709], ["N", 0.1667, 0.8333, 0.0709], ["N", 0.0, 0.0, 0.0709], ["N", 0.1667, 0.3333, 0.0709], ["N", 0.3333, 0.6667, 0.0709], ["N", 0.3333, 0.1667, 0.0709], ["N", 0.5, 0.5, 0.0709], ["N", 0.6667, 0.8333, 0.0709], ["N", 0.5, 0.0, 0.0709], ["N", 0.6667, 0.3333, 0.0709], ["N", 0.8333, 0.6667, 0.0709], ["N", 0.8333, 0.1667, 0.0709], ["Ga", 0.0, 0.5, 0.1137], ["Ga", 0.1667, 0.8333, 0.1137], ["Ga", 0.0, 0.0, 0.1137], ["Ga", 0.1667, 0.3333, 0.1137], ["Ga", 0.3333, 0.6667, 0.1137], ["Ga", 0.3333, 0.1667, 0.1137], ["Ga", 0.5, 0.5, 0.1137], ["Ga", 0.6667, 0.8333, 0.1137], ["Ga", 0.5, 0.0, 0.1137], ["Ga", 0.6667, 0.3333, 0.1137], ["Ga", 0.8333, 0.6667, 0.1137], ["Ga", 0.8333, 0.1667, 0.1137], ["N", 0.1667, 0.6667, 0.1277], ["N", 0.3333, 1.0, 0.1277], ["N", 0.1667, 0.1667, 0.1277], ["N", 0.3333, 0.5, 0.1277], ["N", 0.5, 0.8333, 0.1277], ["N", 0.5, 0.3333, 0.1277], ["N", 0.6667, 0.6667, 0.1277], ["N", 0.8333, 1.0, 0.1277], ["N", 0.6667, 0.1667, 0.1277], ["N", 0.8333, 0.5, 0.1277], ["N", 0.0, 0.8333, 0.1277], ["N", 1.0, 0.3333, 0.1277], ["Ga", 0.1667, 0.6667, 0.1706], ["Ga", 0.3333, 1.0, 0.1706], ["Ga", 0.1667, 0.1667, 0.1706], ["Ga", 0.3333, 0.5, 0.1706], ["Ga", 0.5, 0.8333, 0.1706], ["Ga", 0.5, 0.3333, 0.1706], ["Ga", 0.6667, 0.6667, 0.1706], ["Ga", 0.8333, 1.0, 0.1706], ["Ga", 0.6667, 0.1667, 0.1706], ["Ga", 0.8333, 0.5, 0.1706], ["Ga", 0.0, 0.8333, 0.1706], ["Ga", 1.0, 0.3333, 0.1706], ["N", 0.0, 0.5, 0.1846], ["N", 0.1667, 0.8333, 0.1846], ["N", 0.0, 0.0, 0.1846], ["N", 0.1667, 0.3333, 0.1846], ["N", 0.3333, 0.6667, 0.1846], ["N", 0.3333, 0.1667, 0.1846], ["N", 0.5, 0.5, 0.1846], ["N", 0.6667, 0.8333, 0.1846], ["N", 0.5, 0.0, 0.1846], ["N", 0.6667, 0.3333, 0.1846], ["N", 0.8333, 0.6667, 0.1846], ["N", 0.8333, 0.1667, 0.1846], ["Ga", 0.0, 0.5, 0.2274], ["Ga", 0.1667, 0.8333, 0.2274], ["Ga", 0.0, 0.0, 0.2274], ["Ga", 0.1667, 0.3333, 0.2274], ["Ga", 0.3333, 0.6667, 0.2274], ["Ga", 0.3333, 0.1667, 0.2274], ["Ga", 0.5, 0.5, 0.2274], ["Ga", 0.6667, 0.8333, 0.2274], ["Ga", 0.5, 0.0, 0.2274], ["Ga", 0.6667, 0.3333, 0.2274], ["Ga", 0.8333, 0.6667, 0.2274], ["Ga", 0.8333, 0.1667, 0.2274], ["N", 0.1667, 0.6667, 0.2414], ["N", 0.3333, 1.0, 0.2414], ["N", 0.1667, 0.1667, 0.2414], ["N", 0.3333, 0.5, 0.2414], ["N", 0.5, 0.8333, 0.2414], ["N", 0.5, 0.3333, 0.2414], ["N", 0.6667, 0.6667, 0.2414], ["N", 0.8333, 1.0, 0.2414], ["N", 0.6667, 0.1667, 0.2414], ["N", 0.8333, 0.5, 0.2414], ["N", 0.0, 0.8333, 0.2414], ["N", 1.0, 0.3333, 0.2414], ["H", 0.3333, 1.0, 0.2638], ["H", 0.1667, 0.1667, 0.2638], ["H", 0.3333, 0.5, 0.2638], ["H", 0.5, 0.8333, 0.2638], ["H", 0.6667, 0.6667, 0.2638], ["H", 0.6667, 0.1667, 0.2638], ["H", 0.8333, 0.5, 0.2638], ["H", 0.0, 0.8333, 0.2638], ["H", 1.0, 0.3333, 0.2638], ["O", 0.2133, 0.9718, 0.9085], ["O", 0.5342, 0.1882, 0.8975], ["Tb", 0.3315, 0.8251, 0.686], ["O", 0.6464, 0.9768, 0.8371], ["Tb", 0.5594, 0.8513, 0.7424], ["O", 0.4012, 0.0779, 0.8114], ["O", 0.4915, 0.9991, 0.9594], ["O", 0.8378, 0.1949, 0.709], ["O", 0.9784, 0.5096, 0.6524], ["O", 0.8453, 0.3274, 0.8983], ["O", 0.3614, 0.1758, 0.961], ["Tb", 0.3722, 0.0309, 0.7523], ["O", 0.5719, 0.2558, 0.7619], ["O", 0.8259, 0.8305, 0.9016], ["Tb", 0.7831, 0.9941, 0.7987], ["Tb", 0.8504, 0.4884, 0.8664], ["O", 0.6921, 0.8614, 0.6569], ["Tb", 0.1874, 0.1355, 0.9338], ["O", 0.9269, 0.18, 0.7721], ["Tb", 0.6633, 0.4756, 0.7407], ["O", 0.0548, 0.0809, 0.7139], ["O", 0.0132, 0.4772, 0.9606], ["Tb", 0.4228, 0.561, 0.8063], ["O", 0.1675, 0.397, 0.7199], ["O", 0.0287, 0.5107, 0.841], ["O", 0.504, 0.5339, 0.6534], ["Tb", 0.6495, 0.1493, 0.6798], ["O", 0.3856, 0.6898, 0.717], ["O", 0.5022, 0.9983, 0.7166], ["Tb", 0.336, 0.5174, 0.9321], ["O", 0.1844, 0.0608, 0.7676], ["Tb", 0.1713, 0.2631, 0.8649], ["Tb", 0.7976, 0.1665, 0.8619], ["Tb", 0.9898, 0.3719, 0.8053], ["O", 0.6141, 0.6821, 0.8434], ["O", 0.8196, 0.6604, 0.9638], ["Tb", 0.9776, 0.8901, 0.741], ["Tb", 0.7634, 0.2344, 0.7496], ["O", 0.1828, 0.4675, 0.895], ["Tb", 0.2048, 0.657, 0.8663], ["O", 0.8463, 0.6788, 0.718], ["Tb", 0.3046, 0.8507, 0.9366], ["O", 0.9524, 0.7626, 0.8384], ["O", 0.7014, 0.0163, 0.8994], ["Tb", 0.7577, 0.6771, 0.8135], ["O", 0.0101, 0.0037, 0.9608], ["O", 0.0234, 0.6628, 0.8947], ["O", 0.8415, 0.1781, 0.6537], ["Tb", 0.0118, 0.8541, 0.8816], ["O", 0.1617, 0.3479, 0.6572], ["O", 0.6953, 0.3389, 0.9581], ["O", 0.3232, 0.8171, 0.7677], ["Tb", 0.4385, 0.8875, 0.8104], ["Tb", 0.3566, 0.0321, 0.8718], ["Tb", 0.6799, 0.6748, 0.9338], ["O", 0.3593, 0.2011, 0.6561], ["O", 0.7539, 0.8746, 0.7197], ["Tb", 0.8463, 0.9942, 0.9322], ["O", 0.5005, 0.4968, 0.9585], ["O", 0.3306, 0.6794, 0.958], ["O", 0.8397, 0.167, 0.9573], ["Tb", 0.5243, 0.3325, 0.932], ["O", 0.6815, 0.4767, 0.8406], ["O", 0.6767, 0.839, 0.9598], ["Tb", 0.983, 0.6708, 0.6805], ["O", 0.7628, 0.2852, 0.8261], ["Tb", 0.179, 0.5839, 0.7467], ["O", 0.9981, 0.9856, 0.6547], ["Tb", 0.14, 0.9466, 0.8139], ["O", 0.3649, 0.3856, 0.8378], ["O", 0.4776, 0.984, 0.6545], ["O", 0.6302, 0.0327, 0.7742], ["Tb", 0.9205, 0.5798, 0.9385], ["Tb", 0.869, 0.0343, 0.684], ["Tb", 0.1825, 0.041, 0.6794], ["O", 0.1666, 0.059, 0.8545], ["O", 0.1136, 0.7749, 0.9608], ["Tb", 0.6861, 0.7005, 0.6854], ["O", 0.1917, 0.9109, 0.7158], ["Tb", 0.6561, 0.1442, 0.9305], ["O", 0.326, 0.6648, 0.6561], ["Tb", 0.564, 0.817, 0.8735], ["O", 0.2099, 0.4462, 0.782], ["O", 0.0277, 0.1577, 0.9043], ["Tb", 0.5748, 0.2969, 0.8087], ["Tb", 0.5572, 0.3798, 0.6708], ["O", 0.9019, 0.8763, 0.7867], ["O", 0.9741, 0.1933, 0.8358], ["O", 0.3841, 0.8489, 0.8911], ["Tb", 0.008, 0.3766, 0.6827], ["O", 0.7044, 0.5129, 0.9056], ["O", 0.5091, 0.6345, 0.9017], ["Tb", 0.3385, 0.5135, 0.6856], ["O", 0.1765, 0.3249, 0.9573], ["O", 0.1018, 0.5977, 0.7043], ["Tb", 0.533, 0.4901, 0.8707], ["O", 0.9378, 0.4468, 0.7639], ["O", 0.6719, 0.306, 0.6486], ["Tb", 0.1282, 0.2389, 0.7531], ["O", 0.1632, 0.8444, 0.6563], ["O", 0.528, 0.5023, 0.7099], ["O", 0.5803, 0.7738, 0.7863], ["O", 0.348, 0.323, 0.9027], ["O", 0.595, 0.5024, 0.7854], ["O", 0.7927, 0.6309, 0.6549], ["Tb", 0.012, 0.3359, 0.9273], ["O", 0.2438, 0.8495, 0.8398], ["O", 0.6658, 0.33, 0.7075], ["O", 0.3791, 0.6928, 0.8367]]}, "definitions": "The barrier for holes is the channel's valence edge less the insulator's, and that for electrons is the insulator's conduction edge less the channel's. By our own rule, the glass's valence edge passes over one filled level for every 20 anions, which in oxides usually puts it 0.2 to 0.7 eV under the highest, and with nitrogen can put it further. Its conduction edge passes over up to as many empty levels that are spread over fewer than ten atoms.", "run_times": ["r²SCAN and HSE06 on the channel's crystal in our DFT code (4 atoms): 11 s on 16 vCPUs (Intel Xeon).", "melt, quench and vibrations of the glass with PET-MAD, 6 runs (95 atoms): 2,027 to 2,539 s each on 4 vCPUs (AMD EPYC).", "r²SCAN relaxation of the glass in our DFT code, 6 runs (95 atoms): 109 to 561 s each on 16 vCPUs (AMD EPYC, Intel Xeon).", "levels of the glass in our DFT code, once with HSE06 and twice with dielectric-dependent PBE0, 6 runs (95 atoms): 208 to 405 s each on 16 vCPUs (AMD EPYC).", "melt and quench of the insulator on the channel with PET-MAD, 10 runs (277 atoms): 827 to 2,164 s each on 16 vCPUs (AMD EPYC, Intel Xeon).", "r²SCAN relaxation of the stack in our DFT code, 10 runs (367 atoms): 367 to 754 s each on 16 vCPUs (AMD EPYC, Intel Xeon)."]}